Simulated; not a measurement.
{"formula": "CaLaMgAg", "space_group": "F-43m", "property": "optical response and colour of a metal", "method": {"name": "r²SCAN", "program": "dft", "known_error": "In our tests on 21 metals, its reflectance near 633 nm missed the measured one by 4 percentage points in the median, but by 19 to 28 in copper, TiN and AuAl₂, and in an earlier test by 38 in VN."}, "notes": ["The spectrum is that of independent particles, without local fields or spin–orbit coupling. The free electrons' damping isn't calculated, but taken as 0.1 eV. The transitions between bands are smeared by 0.1 eV, and their lifetimes, which would smooth peaks and dips, are left out.", "A reflectance is a flat surface's at normal incidence, and the colour is that of its mirror reflection in daylight. They and ε are means over polarisations. The film is free-standing and has that mean ε, and the sunlight is AM1.5G. The sphere is far smaller than the wavelength, and a value for a range is a mean over photon energy. The dip is the lowest clear local minimum from 390 to 750 nm, and its place is only rough.", "r²SCAN puts the filled d bands of Ag too high, so any transitions from them begin too low, in a true metal by some tenths of an eV. r²SCAN misplaces the f levels of La, so the transitions from or to them are unreliable.", "The lowest plasmon is taken as the first energy at which ε₁ rises through zero with an ε₂ under 2, or under 5 if that zero is sharp. The strongest peak of energy loss can lie far higher. Over 8 eV ε₁ often grazes zero, so the plasmon can be many eV wide, and another zero could have counted. Its energy hasn't been tested against measurement."], "structure": {"cell": {"a": 7.703}, "sites": [["Ca", "4a", 0, 0, 0], ["La", "4b", 0.5, 0.5, 0.5], ["Mg", "4c", 0.25, 0.25, 0.25], ["Ag", "4d", 0.75, 0.75, 0.75]], "relaxed_in": "r²SCAN", "starting_structure": "a calculated one from the Alexandria database"}, "values": {"unscreened_plasma_energy_of_free_electrons_eV": 3.22, "lowest_plasmon_eV": 10.11, "interband_onset_eV": null, "reflectance_percent": {"450 nm": 45, "550 nm": 54, "633 nm": 50, "650 nm": 52}, "permittivity_at_633_nm": {"ε1": -3.0, "ε2": 10}, "dip_in_reflectance": {"wavelength_nm": 420, "reflectance_percent": 37}, "interband_ε2": {"0.5 eV": 88, "0.75 eV": 28, "1 eV": 20, "1.25 eV": 14, "1.5 eV": 14, "2 eV": 10, "3 eV": 7.0, "5 eV": 4.2}, "plasmonic_quality_−ε1/ε2_at_633_nm": 0.29, "colour_CIELAB": {"L*": 77, "a*": -8, "b*": 7, "C*": 10}, "sunlight_absorbed_by_an_opaque_piece_percent": 42, "daylight_through_a_10_nm_film_percent": 38, "absorption_of_a_small_sphere_in_water_um2_per_um3": {"400 to 700 nm": 30, "700 to 1350 nm": 8.9}, "mean_interband_ε2_from_800_to_2500_nm": 26}, "ground_state": {"method": "r²SCAN", "program": "dft", "energy_above_hull_meV_per_atom": 59, "magnetic_order": "none"}, "notes_on_the_results": {"notes": ["The mean ε₁ first rises through zero at 3.54 eV, but with an ε₂ of 5.8 that is too damped to count as a plasmon. The lowest zero that is sharp, or has little loss, is the plasmon at 10.11 eV.", "Up to 8 eV, the mean ε₂ of the transitions between bands has a local peak of 4.5 at 6.4 eV. It is already over 1 at 0.3 eV, the lowest energy that is looked at, so no onset is given. A clear window, in which it stays under 1 just above the plasmon, is looked for only where the plasmon lies under 5 eV.", "Between 0.5 and 5 eV, a small sphere of it in water absorbs with its most prominent peak at 3.28 eV, where its cross-section for each volume is 55 μm² per μm³ and ε is −1.5 + 5.6i. By 5 eV that cross-section has risen further, to 99. The sphere's plasmon needs ε₁ near −3.5 and a small ε₂."]}, "run_times": {"this_property": ["r²SCAN single point with independent-particle optics (4 atoms, 8×8×8 k-mesh, 75 bands, k·p interpolation between the k-points): 56 s on 4 vCPUs (Intel Xeon)."]}}